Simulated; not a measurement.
{"material": "amorphous As₁₄Se₅₉Te₂₇", "family": "infrared chalcogenide glasses", "design": {"base": "Se", "second": "As", "second_percent": 14, "third": "Te", "third_percent": 27, "fourth": null, "fourth_percent": 0}, "nominal_atomic_percent": {"As": 14.0, "Se": 59.0, "Te": 27.0}, "method": "One cell of this glass, which learned potentials quenched from the melt and DFT then relaxed. One cell's values scatter about the glass's. The melts were cooled under a load, which was chosen to bring six trial glasses near their measured densities. So fast a quench leaves more disorder than a real glass has, and the composition may really crystallise or unmix. VASP then calculated the cells in r²SCAN+rVV10 at one k-point, without spin. A cell counts as relaxed if no force is over 0.15 eV/Å. A learned potential proposes how the ions follow a strain or a field, and directions in which it slides are pinned. That can leave one cell's modulus a fifth too high. The moduli are Voigt's averages, an upper bound. Neighbours are counted within 0.4 Å of the sum of their covalent radii but not across four-membered rings, and their means are over the atoms. The mean bond length averages each kind of bond's median. The formation energy is from the elements' crystals and molecules, whose runs had their own cutoff and k-meshes, with no correction. The electrons' responses are plain r²SCAN's. The spectrum is of independent electrons on a finer mesh, with the empty bands raised by HSE06's shift. Tauc's line is fitted where α is 100,000 to 400,000 per cm. The index is at 1550 nm, from that spectrum alone. The index leaves out the defects' absorption, below the Tauc gap or under 0.25 eV in r²SCAN. A nearly gapless cell's index can be a fifth from the others'.", "check_against_measurements": {"summary": "Against measurements on chalcogenide films and glasses, this method's mean error, and its root-mean-square error in a change, were: density 3% low and 4% (32 cases, and 1 with no value); Young's modulus 14% low and 20% (32 cases); index 7% high and 11% (18 cases); dielectric constant κ 4% high and 24% (8 cases, and 2 with no value); Tauc gap 22% low and 29% (27 cases). Over amorphous materials of all sorts, they were 1% high and 2% for 50 bond lengths, and 1% high and 13% for 53 coordination numbers. Between like materials the Tauc gap did no better than predicting no change. There were too few cases to judge dielectric constant κ. No formation energy or thermal conductivity was compared.", "properties": {"density": {"bar": "met", "least_change_taken_as_resolved": "10%"}, "Young's modulus": {"bar": "missed, with an error in a change of 20%, against a bar of 13% and 44% for predicting no change", "least_change_taken_as_resolved": "22%"}, "refractive index": {"bar": "missed, with an error in a change of 11%, against a bar of 3.5% and 22% for predicting no change", "least_change_taken_as_resolved": "13%"}, "mean bond length": {"bar": "missed, with an error in a change of 2.7% among films, against a bar of 2% and 22% for predicting no change", "least_change_taken_as_resolved": "4%"}, "mean coordination number": {"bar": "missed, with an error in a change of 13% (15% among films), against a bar of 10% and 69% for predicting no change", "least_change_taken_as_resolved": "17%"}}, "failed": {"Tauc gap, between like materials": "an error in a change of 29%, against a bar of 9% and 24% for predicting no change"}}, "atoms_in_the_cell": {"As": 14, "Se": 59, "Te": 27}, "density_g_per_cm3": 4.804, "youngs_modulus_gpa": 16.769, "mean_coordination": 2.2, "mean_bond_length_angstrom": 2.524, "formation_energy_ev_per_atom": 0.066, "bulk_modulus_gpa": 13.16, "shear_modulus_gpa": 6.512, "failures": [], "structure_from_the_learned_potential": {"cubic_cell_side_angstrom": 14.676, "positions_angstrom": {"As": [[12.691, 7.624, 13.386], [1.965, 1.623, 6.104], [4.757, 9.165, 8.57], [13.139, 0.861, 5.86], [3.833, 3.698, 8.734], [2.126, 2.393, 14.273], [6.472, 2.773, 6.488], [1.169, 6.349, 8.381], [12.393, 6.958, 7.397], [11.963, 0.018, 2.785], [1.25, 9.726, 8.092], [2.197, 6.869, 13.396], [0.964, 5.251, 1.641], [9.342, 13.705, 4.751]], "Se": [[3.143, 0.96, 4.039], [5.42, 1.918, 8.592], [1.116, 9.055, 13.739], [5.483, 9.156, 3.915], [11.286, 12.594, 3.755], [4.105, 10.513, 12.0], [7.672, 9.296, 0.021], [10.455, 7.492, 3.99], [10.185, 4.654, 13.952], [3.737, 10.423, 1.118], [7.614, 11.91, 4.68], [14.662, 2.567, 5.101], [1.027, 13.522, 8.136], [10.58, 3.289, 10.429], [9.039, 2.371, 2.231], [4.682, 7.079, 7.298], [12.86, 2.158, 7.866], [12.603, 6.842, 0.948], [0.622, 7.949, 6.565], [8.95, 12.384, 10.292], [11.268, 1.606, 4.532], [0.852, 0.413, 13.772], [1.992, 11.92, 3.909], [12.359, 14.371, 10.822], [4.349, 7.499, 12.52], [4.458, 5.394, 3.791], [7.911, 9.788, 12.43], [10.027, 0.432, 1.302], [9.085, 9.446, 4.521], [12.06, 3.454, 0.175], [5.014, 12.777, 9.303], [10.041, 13.155, 6.96], [13.59, 5.722, 9.072], [4.139, 1.148, 14.659], [3.445, 13.941, 10.574], [8.765, 3.008, 6.954], [2.933, 3.801, 6.495], [7.176, 2.521, 12.329], [5.06, 5.201, 12.267], [11.958, 1.49, 13.623], [6.133, 11.371, 11.149], [10.187, 6.928, 8.421], [7.096, 5.839, 1.253], [1.911, 8.141, 9.85], [1.402, 2.859, 1.866], [6.804, 0.191, 12.415], [10.76, 6.551, 12.256], [1.537, 9.549, 1.268], [6.93, 9.888, 7.693], [13.241, 8.899, 9.969], [11.94, 5.008, 6.002], [3.078, 6.094, 0.758], [13.777, 12.449, 1.113], [3.353, 10.334, 7.02], [9.797, 5.57, 5.317], [1.255, 5.744, 3.953], [6.749, 5.65, 3.564], [0.22, 13.194, 4.752], [7.328, 5.878, 12.421]], "Te": [[6.639, 0.271, 5.684], [3.248, 7.699, 4.176], [1.771, 4.784, 11.227], [7.741, 13.611, 8.205], [6.597, 5.691, 8.419], [10.705, 8.58, 10.323], [6.594, 1.858, 2.707], [2.007, 2.244, 10.096], [8.898, 11.315, 0.981], [1.282, 13.724, 1.282], [8.022, 2.942, 9.856], [13.617, 2.116, 11.663], [10.919, 1.075, 9.192], [5.576, 3.297, 0.564], [13.907, 12.149, 6.916], [11.457, 10.043, 13.521], [13.485, 11.849, 13.154], [4.083, 13.43, 4.86], [1.26, 12.417, 10.453], [9.278, 14.233, 11.978], [7.056, 8.208, 5.676], [7.309, 7.618, 10.524], [3.411, 12.138, 13.928], [14.302, 4.528, 13.025], [6.808, 12.467, 2.313], [12.931, 11.501, 10.003], [10.004, 6.265, 1.416]]}}, "structure_relaxed_by_dft": {"cubic_cell_side_angstrom": 14.68, "positions_angstrom": {"As": [[12.205, 8.272, 13.292], [1.923, 1.582, 5.814], [4.63, 8.949, 8.553], [13.075, 0.798, 5.891], [3.715, 3.4, 8.634], [1.878, 2.508, 14.199], [6.355, 3.106, 6.461], [1.066, 6.234, 8.346], [12.257, 6.718, 7.249], [11.975, 14.546, 2.819], [1.238, 9.638, 8.023], [2.205, 6.849, 13.32], [0.637, 5.286, 1.695], [9.318, 13.649, 4.858]], "Se": [[2.873, 1.187, 3.607], [5.459, 1.743, 8.322], [1.079, 9.006, 13.857], [5.901, 8.864, 3.972], [11.191, 12.461, 3.862], [3.839, 10.49, 11.999], [8.246, 8.805, 0.279], [10.999, 7.931, 4.511], [10.248, 5.068, 14.34], [3.826, 10.517, 1.103], [7.473, 11.98, 4.943], [14.518, 2.621, 5.184], [1.186, 13.575, 7.848], [10.637, 3.329, 10.51], [9.074, 2.351, 1.804], [4.711, 6.905, 7.249], [12.775, 2.02, 7.929], [12.485, 7.874, 0.946], [0.614, 7.902, 6.511], [8.804, 12.438, 10.385], [11.244, 1.515, 4.444], [0.827, 0.444, 13.463], [2.011, 12.158, 3.557], [12.455, 14.43, 11.114], [4.484, 7.572, 13.038], [4.328, 5.293, 3.719], [8.242, 9.818, 12.8], [10.226, 0.295, 1.208], [9.312, 9.49, 4.996], [12.21, 3.804, 0.217], [5.007, 12.707, 9.321], [10.181, 13.289, 7.085], [13.488, 5.703, 9.089], [3.949, 1.321, 14.641], [3.514, 14.095, 10.467], [8.737, 2.944, 7.068], [2.979, 3.693, 6.372], [7.266, 2.654, 12.512], [5.28, 5.317, 12.783], [12.092, 1.813, 13.697], [5.843, 11.339, 11.111], [10.062, 6.727, 8.236], [7.641, 5.011, 1.812], [1.881, 7.999, 9.816], [0.775, 2.793, 1.646], [6.742, 0.344, 12.593], [10.684, 6.547, 12.489], [1.672, 9.482, 1.336], [6.954, 9.698, 7.916], [13.051, 9.074, 9.563], [11.798, 4.682, 5.885], [2.776, 5.837, 0.709], [13.728, 12.286, 0.595], [3.392, 10.304, 7.027], [9.52, 4.703, 5.553], [1.283, 5.673, 3.911], [6.671, 5.16, 3.977], [0.207, 13.274, 4.499], [7.505, 6.075, 12.647]], "Te": [[6.555, 0.891, 5.016], [3.637, 7.773, 4.16], [1.876, 4.804, 11.065], [7.857, 13.556, 8.279], [6.436, 5.611, 8.838], [10.52, 8.567, 10.042], [6.74, 1.31, 2.096], [1.799, 2.158, 10.02], [9.414, 10.679, 1.546], [0.989, 13.88, 1.085], [8.075, 3.086, 10.071], [13.565, 2.417, 11.599], [10.956, 0.991, 9.479], [5.535, 3.387, 0.707], [14.079, 12.056, 6.831], [10.831, 10.565, 12.789], [13.813, 11.595, 12.803], [4.067, 13.734, 4.338], [1.226, 12.713, 10.271], [9.171, 14.237, 12.167], [7.357, 8.002, 6.012], [7.365, 7.697, 10.579], [3.36, 12.172, 13.933], [14.3, 4.889, 12.781], [7.261, 12.179, 2.407], [12.9, 11.65, 9.621], [10.51, 6.767, 2.236]]}}, "run_times": ["melt and quench on a learned NEP in LAMMPS, and an anneal on PET-MAD-S 1.6, 6 runs (100 atoms): 1,112 to 1,194 s each on 4 vCPUs (AMD EPYC).", "r²SCAN+rVV10 relaxation in VASP, 6 runs (100 atoms): 1,195 to 4,434 s each on 16 vCPUs (AMD EPYC, Intel Xeon).", "r²SCAN response to a field in VASP (100 atoms): 2,157 s on 16 vCPUs (AMD EPYC).", "r²SCAN+rVV10 force constants in VASP (100 atoms): 803 s on 16 vCPUs (AMD EPYC).", "r²SCAN+rVV10 elastic constants in VASP, 6 runs (100 atoms): 903 to 2,094 s each on 16 vCPUs (AMD EPYC, Intel Xeon).", "HSE06 levels in VASP, 4 runs (100 atoms): 171 to 267 s each on 16 vCPUs (AMD EPYC).", "r²SCAN optical spectrum in VASP, 4 runs (100 atoms): 479 to 1,128 s each on 16 vCPUs (AMD EPYC).", "r²SCAN response to a field in VASP, with no result, 3 runs: 74 to 5,806 s each on 16 vCPUs (AMD EPYC, Intel Xeon)."]}